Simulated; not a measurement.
{"formula": "Pd7PtAg4", "space_group": "P-1", "property": "plasma frequency and Fermi velocity", "method": {"name": "r²SCAN", "program": "The DFT code and BoltzTraP2 26.3.1", "known_error": "In our tests on 28 metals, its plasma frequencies missed the measured ones by 13% in the median and were mostly too high, most of all in the magnets Fe and FeSn, at 1.7 and 2.6 times the measured."}, "caution": "Some of these results are doubtful; see the notes after them.", "structure": {"cell": {"a": 4.838, "b": 5.592, "c": 7.132, "alpha": 90.04, "beta": 102.98, "gamma": 90.02}, "sites": [["Pd", "1a", 0, 0, 0], ["Pd", "2i", 0.2151, 0.4988, 0.6675], ["Pd", "2i", 0.2763, 0.2573, 0.3293], ["Pd", "2i", 0.4984, 0.2543, 0.0021], ["Pt", "1c", 0, 0.5, 0], ["Ag", "2i", 0.2236, 0.9983, 0.6683], ["Ag", "2i", 0.283, 0.7514, 0.3341]], "relaxed_in": "r²SCAN", "starting_structure": "a calculated one from the Alexandria database"}, "values": {"plasma_frequency_eV": null, "rms_fermi_velocity_1e5_m_per_s": null, "resistivity_times_mean_free_path_1e-16_ohm_m2": null}, "ground_state": {"method": "r²SCAN", "program": "dft", "energy_above_hull_meV_per_atom": 29, "magnetic_order": "none"}, "notes_on_the_results": {"notes": ["The sums over the Fermi surface are at 300 K, without spin–orbit coupling. The plasma frequency is Drude's, unscreened. All electrons are taken to have one mean free path λ, which isn't calculated. Correlations that make electrons heavier are left out. The figures below failed a check, so they are only a guide, and aren't given as values.", "The plasma frequency is 3.82 eV at 5° from [1−10], 3.59 at 12° from [110] and 2.98 at 5° from the normal to the ab plane, with a root mean square of 3.49. The root-mean-square velocity is 2.73 × 10⁵ m/s. On their own k-mesh, these sums have 0.98 states per eV and atom at the Fermi level.", "The resistivity times λ is 11.8 × 10⁻¹⁶ Ω m² at 8° from [1−10], 12.7 at 6° from [110] and 16.0 at 7° from the normal to the ab plane, with a harmonic mean of 13.3.", "These figures aren't quite converged: between the two densest k-meshes that were used, the lowest, the middle and the highest plasma frequency differ by 0.06, 0.14 and 0.18 eV, and their root mean square by 4%.", "These figures fail our check of the slopes at some points, where the interpolated ones are about 8% too shallow."]}, "run_times": {"this_property": ["r²SCAN single point with band energies, 32 runs (12 atoms, 240 k-points): from 20 s (bands at 320 k-points) to 50 s (bands at 697 k-points) on 16 vCPUs, summing to 18 min.", "BoltzTraP2, band interpolation and Boltzmann transport, 3 runs (12 atoms): from 9 s (10 bands, 201 irreducible k-points) to 17 s (11 bands, 1,464 irreducible k-points) on 4 vCPUs (AMD EPYC), summing to 36 s.", "BoltzTraP2, band interpolation and Boltzmann transport, 2 runs (12 atoms, 11 bands): 46 s (4,202 irreducible k-points) and 6.4 min (11,858 irreducible k-points) on 32 vCPUs.", "Together these used 8.7 vCPU-hours."]}}